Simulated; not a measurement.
{"formula": "La2Rh3InGe4", "space_group": "P-4m2", "property": "plasma frequency and Fermi velocity", "method": {"name": "r²SCAN", "program": "The DFT code and BoltzTraP2 26.3.1", "known_error": "In our tests on 28 metals, its plasma frequencies missed the measured ones by 13% in the median and were mostly too high, most of all in the magnets Fe and FeSn, at 1.7 and 2.6 times the measured."}, "notes": ["BoltzTraP2 interpolated the bands from 660 irreducible k-points. The sums over the Fermi surface are at 300 K, without spin–orbit coupling. The plasma frequency is Drude's, unscreened. All electrons are taken to have one mean free path λ, which isn't calculated. Correlations that make electrons heavier are left out."], "values": {"plasma_frequency_eV": 4.07, "rms_fermi_velocity_1e5_m_per_s": 4.91, "resistivity_times_mean_free_path_1e-16_ohm_m2": 15.3, "lowest_plasma_frequency_eV": 2.54, "highest_plasma_frequency_eV": 4.65, "resistivity_times_mean_free_path_along_best_axis_1e-16_ohm_m2": 12.1, "resistivity_times_mean_free_path_along_worst_axis_1e-16_ohm_m2": 32.6}, "structure": {"cell": {"a": 4.329, "c": 10.502}, "sites": [["La", "2g", 0, 0.5, 0.2639], ["Rh", "1a", 0, 0, 0], ["Rh", "2g", 0, 0.5, 0.6153], ["In", "1b", 0.5, 0.5, 0], ["Ge", "1c", 0.5, 0.5, 0.5], ["Ge", "1d", 0, 0, 0.5], ["Ge", "2g", 0, 0.5, 0.847]], "relaxed_in": "r²SCAN", "starting_structure": "a calculated one from the Alexandria database"}, "ground_state": {"method": "r²SCAN", "program": "dft", "energy_above_hull_meV_per_atom": 62, "magnetic_order": "none"}, "notes_on_the_results": {"notes": ["The plasma frequency is 4.65 eV in the ab plane and 2.54 along c, with a root mean square of 4.07. On their own k-mesh, these sums have 0.52 states per eV and atom at the Fermi level.", "The resistivity times λ is 12.1 × 10⁻¹⁶ Ω m² in the ab plane and 32.6 along c, with a harmonic mean of 15.3."]}, "run_times": {"this_property": ["r²SCAN single point with band energies (10 atoms, 256 k-points, bands at 50 k-points): 17 s on 4 vCPUs (AMD EPYC).", "r²SCAN single point with band energies, 6 runs (10 atoms, 256 k-points): from 12 s (bands at 115 k-points) to 58 s (bands at 320 k-points) on 16 vCPUs, summing to 2.9 min.", "BoltzTraP2, band interpolation and Boltzmann transport, 4 runs (10 atoms, 7 bands): from 4 s (50 irreducible k-points) to 8 s (660 irreducible k-points) on 4 vCPUs, summing to 20 s.", "Together these used 49 vCPU-minutes."]}}